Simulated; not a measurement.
{"formula": "Zr2Ir3Pt3", "space_group": "Pmmm", "property": "orbital make-up of the electronic states", "method": {"name": "r²SCAN, with Löwdin's projections of the states", "program": "our DFT code", "known_error": "In our tests on 61 crystals, our DFT code and VASP agreed within 0.05 eV on a centre and 1 point on a share nine times in ten, but another choice of orbitals often changes a share by 10 to 60% of itself, and typically moves a centre by 0.1 eV, or by 0.3 for an early metal's d and 0.7 for a metal's p."}, "notes": ["Our DFT code projects the states on free atoms' orbitals, made orthogonal by Löwdin's method, and our own script averages over energy, so counts and shares are approximate.", "A shell's centre is the mean energy of the middle 80% of its filled states, over all its element's atoms, and its marks are the means around their 10% and 90% points. Its count includes its share of the bonds, so a formally empty shell has one too.", "Energies are from the Fermi level, and states are counted down to −12 eV, or −17 for Zr 4d. A shell may have gaps between its marks, so its centre is a mean and needn't be a level. Weight in a distant band can pull a mark far out, and the centre too.", "Densities of states are of both spins, and are converged to about 5%, except beside narrow peaks and in dips. Those at the Fermi level are averaged over about 0.1 eV, so beside a steep edge they take in its tail.", "The rest of the states lies in shells that aren't named, such as most elements' outer s, or in no orbital, as between the atoms. Most metals' empty p shells aren't projected on, so their neighbours' counts and shares take in part of that weight.", "These states are calculated without spin–orbit coupling, which would split Ir 5d and Pt 5d."], "structure": {"cell": {"a": 3.983, "b": 4.028, "c": 7.877}, "sites": [["Zr", "2q", 0, 0, 0.2464], ["Ir", "1b", 0.5, 0, 0], ["Ir", "1d", 0.5, 0, 0.5], ["Ir", "1e", 0, 0.5, 0], ["Pt", "1g", 0, 0.5, 0.5], ["Pt", "2t", 0.5, 0.5, 0.248]], "relaxed_in": "r²SCAN", "starting_structure": "a calculated one from the Alexandria database"}, "values": {"filled_shells": {"Zr 4d": {"electrons_per_atom": 3.0, "centre_eV": -3.61, "lower_mark_eV": -6.3, "upper_mark_eV": -1.0}, "Ir 5d": {"electrons_per_atom": 8.0, "centre_eV": -3.05, "lower_mark_eV": -5.7, "upper_mark_eV": -1.0}, "Pt 5d": {"electrons_per_atom": 8.8, "centre_eV": -4.03, "lower_mark_eV": -6.0, "upper_mark_eV": -1.7}}, "states_at_the_fermi_level_per_eV_per_atom": 0.53, "mean_states_per_eV_per_atom_in_ranges_from_the_fermi_level": {"−1.5 to 0 eV": 0.72, "−0.3 to 0 eV": 0.46, "0 to 0.3 eV": 0.63, "0 to 1.5 eV": 0.28}, "shares_at_the_fermi_level_percent": {"Ir 5d": 52, "Pt 5d": 32, "Zr 4d": 7, "the rest": 9}, "states_at_the_fermi_level_per_eV_per_atom_of_its_element": {"Zr 4d": 0.14, "Ir 5d": 0.73, "Pt 5d": 0.45}}, "ground_state": {"method": "r²SCAN", "program": "our DFT code", "energy_above_hull_meV_per_atom": 19, "magnetic_order": "none"}, "notes_on_the_results": {"notes": ["Within 1.5 eV of the Fermi level the density of states, per eV and atom and averaged over about 0.1 eV, is highest (1.03) at the lower end of that range. Within 1.5 eV of the Fermi level it is lowest (0.065) at +1.05 eV."]}, "run_times": {"this_property": ["Our DFT code, r²SCAN single point with density of states (8 atoms, 405 k-points, 2,448-point k-mesh for the density of states): 24 s on 16 vCPUs (AMD EPYC)."]}}